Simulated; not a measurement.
{"formula": "ZrPdZn", "space_group": "Cmcm", "property": "Bader charges", "method": {"name": "r²SCAN, with Bader's analysis of the density", "program": "our DFT code", "known_error": "In our tests on over 100 crystals, our DFT code's and VASP's mean charges of an element differed by 0.01 e in the median, and by about 0.3 e at most, in perchlorates, where our DFT code's match a calculation with all the electrons."}, "notes": ["A Bader charge is not an oxidation state: in a salt it's usually smaller, and in an alloy it also counts how the atoms share the space.", "Our own script averages the atoms' charges, and gives any maximum of the density on a bond between two like atoms of a non-metal or metalloid to those atoms.", "Electrons between the atoms, as in an electride, count as an atom's unless the density has a maximum there."], "structure": {"cell": {"a": 4.345, "b": 9.042, "c": 5.27}, "sites": [["Zr", "4c", 0, 0.2993, 0.25], ["Pd", "4c", 0, 0.6064, 0.25], ["Zn", "4a", 0, 0, 0]], "relaxed_in": "r²SCAN", "starting_structure": "a calculated one from the Open Quantum Materials Database"}, "values": {"mean_charges_e": {"Zr": 1.64, "Pd": -1.47, "Zn": -0.16}, "mean_basin_volumes_Å3": {"Zr": 14.4, "Pd": 21.9, "Zn": 15.4}}, "ground_state": {"method": "r²SCAN", "program": "our DFT code", "energy_above_hull_meV_per_atom": 0, "magnetic_order": "none"}, "run_times": {"this_property": ["Our DFT code, r²SCAN single point with Bader charges (6 atoms, 960 k-points): 26 s on 4 vCPUs (AMD EPYC)."]}}